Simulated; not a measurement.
{"formula": "Ba2SrO3", "space_group": "Fddd", "property": "Bader charges", "method": {"name": "r²SCAN, with Bader's analysis of the density", "program": "our DFT code", "known_error": "In our tests on over 100 crystals, our DFT code's and VASP's mean charges of an element differed by 0.01 e in the median, and by about 0.3 e at most, in perchlorates, where our DFT code's match a calculation with all the electrons."}, "notes": ["A Bader charge is not an oxidation state: in a salt it's usually smaller, and in an alloy it also counts how the atoms share the space.", "Our own script averages the atoms' charges, and gives any maximum of the density on a bond between two like atoms of a non-metal or metalloid to those atoms.", "The remaining notes are on the crystal's structure and ground state.", "The gap in r²SCAN is typically 20 to 30% too narrow, by our tests."], "values": {"mean_charges_e": {"Ba": 1.47, "Sr": 1.55, "O": -1.5}, "mean_basin_volumes_Å3": {"Ba": 24.4, "Sr": 17.7, "O": 17.5}}, "structure": {"origin_choice": 2, "cell": {"a": 7.67, "b": 10.831, "c": 22.971}, "sites": [["Ba", "16g", 0.125, 0.125, 0.0405], ["Ba", "16g", 0.125, 0.125, 0.3771], ["Sr", "16g", 0.125, 0.125, 0.5422], ["O", "16e", 0.3887, 0.125, 0.125], ["O", "32h", 0.1187, 0.3687, 0.7116]], "relaxed_in": "r²SCAN", "starting_structure": "a calculated one from the Alexandria database"}, "ground_state": {"method": "r²SCAN", "program": "our DFT code", "energy_above_hull_meV_per_atom": 19, "magnetic_order": "none"}, "run_times": {"this_property": ["Our DFT code, r²SCAN single point with Bader charges (24 atoms, 96 k-points): 15 s on 16 vCPUs (AMD EPYC)."]}}